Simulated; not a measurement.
{"formula": "CdAuO2", "space_group": "P-1", "property": "electric field gradients and quadrupole couplings", "method": {"name": "r²SCAN", "program": "dft", "known_error": "These runs use's own PAW data, which differ from the ground state's."}, "notes": ["The gradients are for atoms at rest. Vzz is the tensor's principal value of largest size. A coupling is the size of eQVzz/h, for the isotope's tabulated quadrupole moment Q (Stone, IAEA, INDC(NDS)-0833, 2021). A site's number counts its element's sites in the structure's order.", "Spin–orbit coupling is left out, which can move the gradients at and beside Au. In our tests it moved some heavy elements' by next to nothing, and Bi's in Bi₂Se₃ by over half.", "The remaining notes are on the crystal's structure and ground state.", "The gap of an oxide of Zn, Cd, In or tetravalent Sn in r²SCAN is often half the real one."], "caution": "Some of these results are doubtful; see the notes after them.", "structure": {"cell": {"a": 4.059, "b": 5.499, "c": 5.989, "alpha": 64.34, "beta": 73.79, "gamma": 86.64}, "sites": [["Cd", "2i", 0.2258, 0.7301, 0.53], ["Au", "1a", 0, 0, 0], ["Au", "1e", 0.5, 0.5, 0], ["O", "2i", 0.1814, 0.1611, 0.1913], ["O", "2i", 0.2188, 0.2806, 0.6413]], "relaxed_in": "r²SCAN", "starting_structure": "a calculated one from the Materials Project"}, "values": {"sites": {"Cd": {"Vzz_1e21_V_per_m2": -9.75, "asymmetry": 0.81}, "Au1": {"Vzz_1e21_V_per_m2": -10.1, "asymmetry": 0.52, "Vzz_axis": "at 15° to its shortest bond (to O)", "isotope": "197Au", "quadrupole_coupling_size_MHz": 133, "highest_NQR_line_MHz": 69.5}, "Au2": {"Vzz_1e21_V_per_m2": -41.0, "asymmetry": 0.46, "Vzz_axis": "towards a neighbouring O", "isotope": "197Au", "quadrupole_coupling_size_MHz": 542, "highest_NQR_line_MHz": 281}, "O1": {"Vzz_1e21_V_per_m2": 9.77, "asymmetry": 0.96, "isotope": "17O", "quadrupole_coupling_size_MHz": 6.05, "highest_NQR_line_MHz": 1.61}, "O2": {"Vzz_1e21_V_per_m2": 10.2, "asymmetry": 0.42, "isotope": "17O", "quadrupole_coupling_size_MHz": 6.31, "highest_NQR_line_MHz": 1.83}}}, "ground_state": {"method": "r²SCAN", "program": "dft", "energy_above_hull_meV_per_atom": 53, "magnetic_order": "none"}, "notes_on_the_results": {"notes": ["By Löwdin's projections in the DFT code, Au1's d orbitals hold 9.01 electrons, and dxy + dx²−y² − (dxz + dyz)/2 − dz² is +0.38, with z along the axis of Vzz; Au2's d orbitals hold 9.51 electrons, and dxy + dx²−y² − (dxz + dyz)/2 − dz² is +0.42, with z along the axis of Vzz. These counts move charge from anions to cations, so they compare only between sites with like neighbours, and to about 0.03 electron. A positive imbalance makes Vzz more positive, but uneven p orbitals, which aren't counted, often outweigh it.", "The gradient at Au1 and Au2 is less sure than the known error says. Those of linear gold(I) were 11 to 38% too small, and those of square-planar gold(III) up to 1.9 mm/s off, most of all where the measured one is near zero.", "Where the asymmetry is near 1, Vzz's sign and axis say little.", "The remaining notes are on the crystal's structure and ground state.", "Learned potentials relaxed some other structures of this formula and put them higher, and DFT didn't calculate them, so one may still be lower."]}, "run_times": {"this_property": ["r²SCAN single point with electric field gradients (8 atoms, 360 k-points): 38 s on 4 vCPUs (Intel Xeon).", "r²SCAN single point (8 atoms, 360 k-points): 15 s on 16 vCPUs (Intel Xeon).", "Together these used 6.5 vCPU-minutes."]}}